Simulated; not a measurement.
{"formula": "TlIn2AlF6", "space_group": "P-1", "property": "relaxed structure and formation energy", "method": {"name": "r²SCAN", "program": "our DFT code", "known_error": "On oxides and halides in our tests, it missed measured formation enthalpies by 0.07 eV per atom and volumes by 1% on average. Its competing phases and elements may have used any of our builds. Put on one zero, their energies agreed within 0.13 meV per atom in nine of ten, but about one magnetic run in fifty ended in another state."}, "notes": ["The values with spin–orbit coupling rest on a further run, with no atom moved. All the others leave it out. In our tests on six compounds, our DFT code and VASP differed by 0.01 eV per atom on average in the coupling's effect on the formation energy.", "The hull is built from a list of measured and predicted phases of these elements, in the same method. Most of those were relaxed by a learned potential and then loosely by DFT, which in a few left the potential's cell as it was.", "Without spin–orbit coupling, which lowers free atoms of Tl, Pb, Bi and Po, the cohesive energy is too high.", "A label such as F1 counts that element's sites, in the structure's order.", "Our list of phases has no other structure of this formula, so none was compared.", "Without spin–orbit coupling, the gap in r²SCAN of a halide of Tl or Pb is typically about 10% too narrow.", "With spin–orbit coupling a gap in r²SCAN is usually too narrow, so it needn't be nearer the real one than the gap without."], "caution": "Some of these results are doubtful; see the notes after them.", "structure": {"cell": {"a": 5.523, "b": 5.573, "c": 6.704, "alpha": 71.84, "beta": 70.37, "gamma": 62.24}, "sites": [["Tl", "1a", 0, 0, 0], ["In", "2i", 0.2368, 0.2424, 0.2792], ["Al", "1h", 0.5, 0.5, 0.5], ["F", "2i", 0.2206, 0.3699, 0.6091], ["F", "2i", 0.2578, 0.8318, 0.5782], ["F", "2i", 0.3985, 0.6159, 0.2484]], "relaxed_in": "r²SCAN", "before_relaxation": {"source": "a calculated one from the Alexandria database", "space_group": "P-1", "cell": {"a": 5.897, "b": 5.933, "c": 6.092, "alpha": 70.08, "beta": 69.97, "gamma": 68.82}, "sites": [["Tl", "1a", 0, 0, 0], ["In", "2i", 0.2574, 0.2598, 0.2663], ["Al", "1h", 0.5, 0.5, 0.5], ["F", "2i", 0.2151, 0.3881, 0.6408], ["F", "2i", 0.3436, 0.7893, 0.605], ["F", "2i", 0.3884, 0.6418, 0.2227]]}}, "values": {"formation_energy_eV_per_atom": -2.661, "energy_above_hull_meV_per_atom": 49, "cohesive_energy_eV_per_atom": 4.24, "band_gap_eV": 2.42, "gap_is_direct": false, "least_direct_gap_eV": 2.73, "density_g_per_cm3": 5.65, "volume_Å3_per_atom": 16.9, "magnetic_order": "none", "formation_energy_with_spin_orbit_eV_per_atom": -2.64, "band_gap_with_spin_orbit_eV": 2.29, "least_direct_gap_with_spin_orbit_eV": 2.6, "dimensions_of_bonding": 3, "is_polar": false, "nearest_neighbours_Å": {"Al–F": 1.79, "In–F": 2.49, "Tl–F": 2.84}, "neighbours": {"Tl": "6 F (2 at 2.84, 2 at 2.93 and 2 at 3.07 Å) and 2 In at 3.45 Å", "In": "6 F at 2.49 to 3.06 Å, 1 Al at 3.33 Å and 1 Tl at 3.45 Å [1 more F at 3.23 Å]", "Al": "6 F (2 at 1.79, 2 at 1.82 and 2 at 1.84 Å) [AlF₆ octahedron]", "F1": "1 Al at 1.84 Å, 2 In at 2.49 and 2.50 Å and 1 Tl at 3.07 Å", "F2": "1 Al at 1.82 Å, 2 In at 2.51 and 2.76 Å and 1 Tl at 2.93 Å", "F3": "1 Al at 1.79 Å, 1 In at 2.55 Å and 1 Tl at 2.84 Å"}, "lowest_mixture_of_other_formulas": [{"formula": "TlAlF4", "space_group": "C2/c", "share_of_atoms": 0.4, "formation_energy_eV_per_atom": -3.263, "structure_is_from": "the Materials Project"}, {"formula": "TlIn2F7", "space_group": "Cmmm", "share_of_atoms": 0.333, "formation_energy_eV_per_atom": -2.666, "structure_is_from": "Alexandria"}, {"formula": "AlF3", "space_group": "R-3c", "share_of_atoms": 0.133, "formation_energy_eV_per_atom": -3.87, "structure_is_from": "the Materials Project"}, {"formula": "In", "share_of_atoms": 0.133}], "energy_above_that_mixture_meV_per_atom": 49}, "notes_on_the_results": {"notes": ["DFT reaches this structure both by itself and after a learned potential has taken the relaxation's first steps. No distortion of lower symmetry was looked for, except any that an order of spins or orbitals brings, so the crystal may be unstable against one.", "The crystal's relaxation moved far from the starting structure.", "Through its 6 F, Tl shares edges with 4 In, and corners with 4 In and 6 Al. Through its 6 F, In shares a face with 1 Al, edges with 2 Tl, 3 In and 1 Al, and corners with 2 Tl, 2 In (In–F–In 144°) and 1 Al. Through its 6 F, Al shares faces with 2 In, edges with 2 In, and corners with 6 Tl and 2 In.", "The formation energy is relative to hcp Tl, tetragonal In, fcc Al and F₂ molecules.", "No moments survive from a start with parallel spins.", "The band gap is indirect, from a point near k = (0.02, 0.42, 0.16) to a point near k = (0.16, −0.27, 0.46). The least direct gap lies at a point near k = (−0.1, 0.3, 0.47). Here k is in the reciprocal axes of the conventional cell."]}, "run_times": {"relaxation_and_ground_state": ["The learned potential PET-MAD, first guess at the structure, which DFT may not use (10 atoms): 12 s on 4 vCPUs (AMD EPYC).", "Our DFT code, r²SCAN single point, 3 runs (10 atoms): from 5 s (48 k-points) to 9 s (60 k-points, spin-polarised) on 4 vCPUs (AMD EPYC), summing to 22 s.", "Our DFT code, r²SCAN relaxation, 3 runs (10 atoms): from 6 s (48 k-points, 5 steps) to 11 s (60 k-points, 7 steps) on 16 vCPUs (Intel Xeon), summing to 27 s.", "Our DFT code, r²SCAN relaxation (10 atoms, 36 k-points, 8 steps): 30 s on 4 vCPUs (Intel Xeon).", "Our DFT code, r²SCAN single point with band energies (10 atoms, 60 k-points, bands at 196 k-points): 9 s on 16 vCPUs (Intel Xeon).", "Our DFT code, r²SCAN single point with band energies, 3 runs (10 atoms, 60 k-points): from 13 s (bands at 15 k-points) to 19 s (bands at 53 k-points) on 4 vCPUs (Intel Xeon), summing to 46 s.", "Our DFT code, r²SCAN+SOC single point with band energies, 2 runs (10 atoms, 48 k-points): 15 s (with a search for the band edges over many further k-points) and 19 s (bands at 16 k-points) on 16 vCPUs (Intel Xeon).", "Together these used 26 vCPU-minutes."]}}